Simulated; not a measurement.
{"formula": "KPbYBr6", "space_group": "P-31c", "property": "band gap", "method": {"name": "HSE06, without phonons or spin–orbit coupling, but for the values that name the coupling", "program": "dft", "known_error": "In our tests on ten halides of Tl or Pb, HSE06 without spin–orbit coupling missed the measured gap by 0.3 eV on average, either way."}, "notes": ["HSE06's band edges were sought on its k-mesh, at points where the ground state's bands lie at or near their edges, and where its own levels pointed to a narrower gap. So a place that symmetry doesn't fix is usually taken from those bands, and is only rough.", "The change that spin–orbit coupling makes to the gap is from HSE06 made self-consistent with it.", "In our tests on five halides of Tl or Pb, HSE06's gap with the coupling was 0.4 to 1.0 eV narrower than the measured one.", "Coordinates of k are in the reciprocal axes of the conventional cell."], "values": {"band_gap_eV": 4.99, "gap_type": "indirect", "valence_top_at": "near k = (0.37, −0.19, 0.03)", "conduction_bottom_at": "Γ", "least_direct_gap_eV": 5.13, "least_direct_gap_at": "near k = (0.37, −0.19, 0.03)", "band_gap_with_spin_orbit_eV": 4.16, "gap_type_with_spin_orbit": "indirect, but nearly direct", "least_direct_gap_with_spin_orbit_eV": 4.18}, "structure": {"cell": {"a": 7.538, "c": 13.392}, "sites": [["K", "2b", 0, 0, 0], ["Pb", "2c", "1/3", "2/3", 0.25], ["Y", "2d", "2/3", "1/3", 0.25], ["Br", "12i", 0.0224, 0.3745, 0.6285]], "relaxed_in": "r²SCAN+rVV10", "starting_structure": "a calculated one from the Alexandria database"}, "ground_state": {"method": "r²SCAN+rVV10", "program": "dft", "energy_above_hull_meV_per_atom": 25, "band_gap_eV": 4.48, "band_gap_with_spin_orbit_eV": 3.64, "magnetic_order": "none"}, "run_times": {"this_property": ["HSE06 single point with band energies, 2 runs (18 atoms, 12 k-points): 30 s (bands at 5 k-points) and 59 s (bands at 2 k-points) on 16 vCPUs.", "HSE06+SOC single point with band energies (18 atoms, 12 k-points, bands at 2 k-points): 2.7 min on 32 vCPUs (Intel Xeon).", "Together these used 1.8 vCPU-hours."]}}